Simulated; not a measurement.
{"property": "binding of a point defect to a dislocation", "host": "AlAs", "host_structure": "zinc-blende", "dislocation": "90° Shockley partial", "burgers_vector": "1/6⟨112⟩, 2.32 Å long", "line": "⟨110⟩", "glide_plane": "{111}", "core": "As core", "form": "glide set, with the double-period reconstruction", "defect": "interstitial F", "series": ["Interstitials at the 90° Shockley partial (As core; double period) in AlAs, by defect", "Interstitial F at the dislocations of AlAs, by dislocation"], "definition": "The defect's energy in the perfect crystal less that at its best place found at the core, each over the same cell without it, so that a positive value means attraction. The defect is defined by the atoms added and removed, and may take any shape. The main value has the Fermi level at the middle of each method's own gap, and on each side the charge that HSE06 makes stable there, among those found. The cores' own bands keep their filling.", "cell": "A periodic cell of 576 atoms, 16.1 Å long along the line, has two straight dislocations of opposite sign, joined by a ribbon of intrinsic stacking fault. Each lies 20 Å from the nearest other, and the cell was strained to cancel its mean stress, except along the line. The two cores are chemically unlike, and can carry opposite charges, which shifts each one's electrostatic potential. One dislocation takes the defect.", "method": "Plane-wave PAW DFT in our DFT code, at 0 K, with no vibrations or spin–orbit coupling. Every run has a cutoff of 330 eV (the middle of its fade, and below the program's default for many elements), with our DFT code's larger frozen core for As, and Gaussian smearing of 0.01 eV. r²SCAN relaxed the structures, at its own lattice. The values in HSE06 and a dielectric-dependent r²SCAN hybrid (12.1% exact exchange, which is 1/ε∞ in r²SCAN) are single points on those. Each supercell's energy follows our DFT code's search for lower electronic states, magnetic ones included. The reference is a perfect supercell of 576 atoms with the same length along the line. Forces are under 0.02 eV/Å, at the k-point (¼, ¼, ¼). Charged cells have Kumagai and Oba's correction, with r²SCAN's static permittivity (a mean of 10.3), and the two cells are aligned by the potential at the atoms farthest from the cores. A charge counts only where our own test finds its carriers bound to the defect, and not spread through the cell or along a core. A carrier that only a hybrid's own relaxation would trap is missed.", "search": "At the core the learned potential PET-MAD made 96 relaxations, from unlike hollows and other places and from random leaps. At each charge of the main search another learned potential relaxed 76 starts. DFT relaxed 17 structures: the lowest of those, and at other charges its own lowest and some with a bond opened. The perfect crystal was searched likewise, with 11 in DFT.", "known_errors": "This kind of calculation missed its small check against measurements. In Si, r²SCAN binds neutral O 44% and neutral B 90% more strongly than measured, and neutral Au 53% more weakly, though measurements average over sites. A weaker check of sites, mostly against images of nitride alloys, passed with 9 of 10: in eight cases in GaN, AlN and diamond (four from one experiment) r²SCAN puts the solute on the observed side of the core, as its size alone would, and in GaN it picks the dislocation that gathers more Al, but not the one that gathers more Mg. Binding energies in other hosts, and the charge levels, are unchecked. In 15 repeats, a cell with 1.8 times the atoms changed r²SCAN's binding by 0.025 eV (3%) on average, and by up to 0.08 eV (20%) for a charged dopant in GaAs. In 5, a longer line changed it by 0.016 eV (1%) on average. In 29 random cases, two searches from different seeds, one twice as wide and neither with exchanges of atoms, gave main values within 0.05 eV in 25. For a vacancy and an interstitial in SiC they differed by 0.6 and 0.7 eV (19 and 66%). In 6 cases the energy at some charge differed by over 0.1 eV, so the other charges and the levels are less sure. On 67 bindings in 14 semiconductors, r²SCAN in VASP differed by 0.024 eV (2%) on average, and at most by 0.18 eV (43%), for Cu in InP. That leaves out five in which VASP ended in another spin state, and those in which it gave no value. In 58 tests of r²SCAN, PBEsol and RPBE on small cells, these settings gave forces within 0.5% of those at 600 eV with the default cores.", "doubts": ["A charged defect's binding here includes the electrostatic potential of a charged line, which depends on the distance to the other core, and in a real crystal on its screening."], "charge": {"at_the_core": -1, "in_the_perfect_crystal": -1}, "binding_energy_eV": {"r²SCAN": 1.08, "HSE06": 1.09, "dielectric-dependent r²SCAN hybrid": 1.11}, "agreement": "All find attraction. They span 0.03 eV, or 3% of their mean size.", "by_charge": {"+3": {"r²SCAN at the core": "not calculated", "r²SCAN in the perfect crystal": "leaves holes in a band"}, "+1": {"r²SCAN at the core": "changes the other dislocation's bonds, probably by passing carriers to it", "r²SCAN in the perfect crystal": "1 Al + 1 As at 1.75–1.94 Å, 0.0 μB"}, "0": {"r²SCAN at the core": "leaves holes in a band", "r²SCAN in the perfect crystal": "2 Al at 1.94 Å, 0.8 μB"}, "−1": {"r²SCAN at the core": "2 Al at 1.89–1.90 Å, 0.0 μB", "r²SCAN in the perfect crystal": "2 Al at 1.95–1.96 Å, 0.0 μB", "binding_eV": {"r²SCAN": 1.08, "HSE06": 1.09}}, "−2": {"r²SCAN at the core": "2 Al at 1.87–1.93 Å, 1.0 μB, but not stable while the clean core is neutral, so the core itself may hold these carriers", "r²SCAN in the perfect crystal": "not calculated"}, "−3": {"r²SCAN at the core": "2 Al at 1.75–2.00 Å, 0.0 μB, but not stable while the clean core is neutral, so the core itself may hold these carriers", "r²SCAN in the perfect crystal": "not calculated"}}, "charge_levels": {"about": "Transitions between the charges that count, in eV above the perfect crystal's valence edge, so with no shallow, hydrogen-like ones. HSE06 has only the charges that r²SCAN makes stable, or nearly so, in or near its gap, at the core or in the crystal. The core's are given only within the window in which the clean core stays neutral, as judged by the clean array's bands and by opening a bond to trap two carriers. Here it's narrowed by a deeper trap, which separate runs found by relaxing a guest's charged form without the guest.", "r²SCAN": {"crystal's_gap": 1.81, "in_the_perfect_crystal": {"+1/−1": 0.14}, "window": [0.78, 0.96], "at_the_core": "none found", "binding_eV_with_the_Fermi_level_at_the_window's_ends": [1.08, 1.08]}, "HSE06": {"crystal's_gap": 2.09, "in_the_perfect_crystal": {"+1/−1": 0.42}, "window": [0.77, 1.23], "at_the_core": "none found", "binding_eV_with_the_Fermi_level_at_the_window's_ends": [1.09, 1.09]}}, "by_place": {"about": "r²SCAN's binding at each unlike place that it relaxed, with the charge −1 there and in the perfect crystal. It leaves out 1 where the defect didn't hold that charge or the other dislocation changed, which may be lower.", "columns": ["x from the core's middle (Å)", "y", "the clean site's volume (% over the crystal's)", "nearest atoms", "binding (eV)"], "rows": [[1.6, 0.8, 4.0, "2 Al at 1.89–1.90 Å", 1.08], [-1.1, 0.8, 3.9, "2 Al at 1.88–1.92 Å", 1.05], [1.6, -1.5, -0.2, "1 Al at 1.74 Å", 0.84]]}, "structures_in_r²SCAN": {"about": "Of the main states. Atoms are given in Å from the guest, with z along the line, and at the core y normal to {111}. The crystal's nearest neighbours are 2.46 Å apart. An interstitial's clean site is the six nearest atoms of the clean cell. A Löwdin charge depends on its basis, and suits only a comparison of the two places.", "clean_core": {"period_ang": 8.03, "in_8.03_ang_of_line": {"rings_of_3_4_5_or_7_atoms": {"5": 4, "7": 8}, "atoms_without_their_four_usual_neighbours": {"As bonded to 3 Al and 1 As": 4}}, "shortest_and_longest_bonds_ang": {"Al–As": [2.39, 2.56], "As–As": [2.51, 2.51]}, "least_and_greatest_bond_angle_deg": [94, 133]}, "at_the_core": {"ang_from_the_core's_middle": 1.8, "side": "away from the extra half-plane (stretched)", "clean_site's_Voronoi_volume_percent_over_the_crystal's": 4.0, "electron's_potential_energy_at_the_clean_site_over_the_far_atoms'_eV": -0.73, "nearest_atoms": "2 Al at 1.89–1.90 Å", "host_atoms_that_moved_over_0.3_bonds": 0, "Lowdin_charge_e": -0.5, "moment_added_to_the_cell_muB": 0.0, "charge_correction_eV": 0.06, "atoms": ["F 0.00 0.00 0.00", "Al 1.87 -0.19 0.18", "Al -1.67 -0.21 -0.87", "As -2.09 -1.35 1.38", "As 1.68 -1.39 -1.98", "As -1.43 2.19 -1.48", "Al -0.61 -0.27 2.98", "As 1.61 -1.18 2.37", "As 2.24 2.22 0.40", "As -0.66 -1.30 -2.85", "Al 0.98 2.98 -1.57", "As -1.24 2.13 2.59", "Al -2.55 2.96 0.56", "Al 1.07 3.03 2.45", "Al -1.50 -3.73 0.74"]}, "in_the_perfect_crystal": {"nearest_atoms": "2 Al at 1.95–1.96 Å", "host_atoms_that_moved_over_0.3_bonds": 0, "Lowdin_charge_e": -0.5, "moment_added_to_the_cell_muB": 0.0, "charge_correction_eV": 0.07, "atoms": ["F 0.00 0.00 0.00", "Al -1.77 -0.81 0.00", "Al 0.18 1.95 0.00", "Al 1.38 -0.98 -2.01", "Al 1.38 -0.98 2.01", "As -2.27 1.60 0.00", "As -0.92 -1.85 -2.08", "As -0.92 -1.85 2.08", "As 1.44 1.49 -2.08", "As 1.44 1.49 2.08", "As 2.57 -1.81 0.00"]}}, "run_times": ["r²SCAN relaxation of the host alone in the dipole's cell, with a search for lower electronic states, in our DFT code (576 atoms): 30 s on one H100.", "a search of a defect's sites and shapes, with the learned potential PET-MAD, 2 runs (576 atoms): 298 to 365 s each on 16 vCPUs (AMD EPYC, Intel Xeon).", "r²SCAN relaxation of the defect in the dipole's cell, with a search for lower electronic states, in our DFT code, 17 runs (577 atoms): 32 to 273 s each on one H100.", "relaxations with a learned potential, and not DFT, 10 runs (577 atoms): 5 to 18 s each on one shared H100.", "r²SCAN relaxation of the host after the guest has left, in the dipole's cell, with a search for lower electronic states, in our DFT code, 3 runs (576 atoms): 34 to 245 s each on one H100.", "HSE06 single point of the defect in the dipole's cell, with a search for lower electronic states, in our DFT code, 2 runs (577 atoms): 53 to 59 s each on one H100.", "HSE06 single point of the host alone in the dipole's cell, with a search for lower electronic states, in our DFT code (576 atoms): 49 s on one H100.", "r²SCAN relaxation of carriers that the clean core traps, in the dipole's cell, with a search for lower electronic states, in our DFT code, 2 runs (576 atoms): 32 to 213 s each on one H100.", "HSE06 single point of carriers that the clean core traps, in the dipole's cell, with a search for lower electronic states, in our DFT code (576 atoms): 50 s on one H100.", "dielectric-dependent r²SCAN hybrid single point of the defect in the dipole's cell, with a search for lower electronic states, in our DFT code (577 atoms): 71 s on one H100.", "dielectric-dependent r²SCAN hybrid single point of the host alone in the dipole's cell, with a search for lower electronic states, in our DFT code (576 atoms): 77 s on one H100.", "r²SCAN relaxation of the host alone in the perfect supercell, with a search for lower electronic states, in our DFT code (576 atoms): 24 s on one H100.", "r²SCAN relaxation of the defect in the perfect supercell, with a search for lower electronic states, in our DFT code, 11 runs (577 atoms): 28 to 75 s each on one H100.", "HSE06 single point of the defect in the perfect supercell, with a search for lower electronic states, in our DFT code, 3 runs (577 atoms): 49 to 57 s each on one H100.", "HSE06 single point of the host alone in the perfect supercell, with a search for lower electronic states, in our DFT code (576 atoms): 50 s on one H100.", "dielectric-dependent r²SCAN hybrid single point of the defect in the perfect supercell, with a search for lower electronic states, in our DFT code (577 atoms): 71 s on one H100.", "dielectric-dependent r²SCAN hybrid single point of the host alone in the perfect supercell, with a search for lower electronic states, in our DFT code (576 atoms): 72 s on one H100."]}